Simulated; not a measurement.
{"formula": "RbCu2I3", "space_group": "Cmcm", "property": "refractive index and optical absorption", "method": {"name": "r²SCAN+rVV10 by independent particles, moved to HSE06's gap, without excitons, local fields, phonons or spin–orbit coupling", "program": "dft", "known_error": "In our tests on 54 crystals with direct gaps over 1.2 eV, it missed the refractive index measured below the gap by 3% on average, while Abbe numbers were about a quarter too high, and absorption near the edge was often only half the measured."}, "notes": ["If p, d or f levels of I form a band edge, spin–orbit coupling mixes them, which can brighten a weak or forbidden transition, though not one that parity forbids, and can shrink the spread between polarisations.", "The onsets share the error of HSE06's gap. In our tests on 80 compounds of Cu or Ag, HSE06 missed the measured gap by 0.35 eV on average, and was usually too narrow.", "The remaining notes are on the crystal's structure and ground state.", "A real form can lie above another if it is made at high pressure or temperature. DFT can also misrank two forms, as r²SCAN puts rutile above anatase, and hcp Co above bcc.", "r²SCAN binds monovalent Cu in halides too weakly against divalent Cu and the metal, by 0.3 to 0.5 eV for each Cu atom in our tests against measurement. So it makes the real CuCl, CuBr and CuI unstable, and halides with less Cu too stable.", "r²SCAN+rVV10 puts Cu's and Ag's filled d levels too high, so such a compound's gap is typically 1 to 2 eV too narrow, and can close.", "With spin–orbit coupling a gap in r²SCAN+rVV10 is usually too narrow, so it needn't be nearer the real one than the gap without."], "caution": "Some of these results are doubtful; see the notes after them.", "structure": {"cell": {"a": 11.054, "b": 13.493, "c": 5.314}, "sites": [["Rb", "4c", 0, 0.1927, 0.25], ["Cu", "8e", 0.3377, 0, 0], ["I", "4c", 0, 0.612, 0.25], ["I", "8g", 0.2117, 0.8716, 0.25]], "relaxed_in": "r²SCAN+rVV10", "starting_structure": "a calculated one from the Materials Project"}, "values": {"refractive_index_at_long_wavelengths": 2.05, "electronic_permittivity": 4.2, "refractive_index_at_589_nm": 2.12, "refractive_index_at_589_nm_by_polarisation": {"along a": 2.15, "along b": 2.13, "along c": 2.09}, "birefringence_at_long_wavelengths": 0.049, "birefringence_at_589_nm": 0.063, "abbe_number": 19, "onset_of_direct_absorption_at_1_per_μm_eV": 3.78, "onset_above_band_gap_eV": 0.18, "onset_of_direct_absorption_at_10_per_μm_eV": 4.43, "direct_absorption_at_589_nm_per_μm": 0, "efficiency_of_an_ideal_solar_cell_0.5_μm_thick_by_direct_absorption_percent": 0.5}, "ground_state": {"method": "r²SCAN+rVV10", "program": "dft", "energy_above_hull_meV_per_atom": 11, "magnetic_order": "none"}, "notes_on_the_results": {"notes": ["Every transition is moved up by 0.94 eV, which makes the least direct gap 3.59 eV, as in HSE06. That is also its band gap.", "The transition across r²SCAN+rVV10's least direct gap, at Γ, is weak: its Kane energy 2|p|²/m is 0.95 eV, as a mean over polarisations (0.00 along a, 0.00 along b and 2.9 along c). The first transition at that point whose mean Kane energy is 1 eV or more lies 0.17 eV higher.", "Some polarisation reaches 1 per μm at 3.64 eV, and at 3.88 eV all of them do, a spread of 0.24 eV. By axis, it is first reached at 3.78 eV along a, 3.88 eV along b and 3.64 eV along c.", "Up to 11 eV, the mean ε₂, smoothed, has peaks of 4.5 at 4.7 eV and 8.9 at 7.7 eV.", "Spin–orbit coupling, which is left out, narrows the least direct gap by 0.21 eV, and may move the onsets by as much.", "The remaining notes are on the crystal's structure and ground state.", "Another structure of this formula, one from the Materials Project in space group Pnma, lies 6 meV per atom below the crystal."]}, "run_times": {"this_property": ["HSE06 single point with band energies (12 atoms, 45 k-points, bands at 6 k-points): 97 s on 16 vCPUs (Intel Xeon).", "r²SCAN+rVV10 single point with independent-particle optics, 2 runs (12 atoms, 48 k-points): 44 s (1 k-point for the optics, 29 empty bands) and 10 min (69 empty bands) on 4 vCPUs (AMD EPYC).", "Together these used 71 vCPU-minutes."]}}